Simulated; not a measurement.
{"formula": "WTeCl9", "space_group": "P-1", "property": "magnetic ground state among collinear orders", "method": {"name": "r²SCAN+U+rVV10 (U = 3 eV on W)", "program": "dft", "known_error": "On oxides and halides with a U in our tests, it told rightly whether a magnet has a net moment or is an antiferromagnet in 158 of 184, missed measured ordered moments by 0.3 μB on average, and gave an order to 10 of 11 that really have none. Its competing phases and elements may have used any of our builds. Put on one zero, their energies agreed within 0.13 meV per atom in nine of ten, but about one magnetic run in fifty ended in another state."}, "notes": ["The moments are spins alone, and a site's is that within a sphere whose radius is about 0.4 of its atom's shortest bond. That holds only a third to three quarters of a 4d or 5d ion's spin.", "The values with spin–orbit coupling rest on a further run, with no atom moved and the spins started along c. All the others leave it out.", "The magnetic orders were compared without spin–orbit coupling, which is strong on W, and can change which is lowest.", "A U can give moments to a compound with one d electron that really has none, as it does the metal SrVO₃, and VO₂, whose ions really pair."], "caution": "Some of these results are doubtful; see the notes after them.", "values": {"magnetic_order": "ferromagnetic", "kind_of_order_is_decided_in_this_method": false, "net_moment_μB_per_formula_unit": 1.0, "magnetisation_T": 0.04, "site_moments_μB": {"W": 0.61}, "with_spin_orbit": {"sizes_of_spin_moments_μB": {"W": 0.58}, "net_spin_moment_μB_per_formula_unit": 0.95}, "without_it_on_the_same_k_points": {"sizes_of_spin_moments_μB": {"W": 0.61}, "net_spin_moment_μB_per_formula_unit": 1.0}, "list_of_orders": [{"order": "spins opposed in none of the W–W pairs at 5.42 Å, all at 6.30 Å, none at 7.06 Å and none at 7.08 Å", "energy_meV_per_magnetic_atom": -0.2}, {"order": "spins opposed in none of the W–W pairs at 5.42 Å, all at 6.30 Å, none at 7.06 Å and all at 7.08 Å", "energy_meV_per_magnetic_atom": -0.1}, {"order": "parallel spins", "energy_meV_per_magnetic_atom": 0}, {"order": "spins opposed in none of the W–W pairs at 5.42 Å, all at 6.30 Å, all at 7.06 Å and none at 7.08 Å", "energy_meV_per_magnetic_atom": 0.0}, {"order": "spins opposed in all of the W–W pairs at 5.42 Å, all at 6.30 Å, none at 7.06 Å and none at 7.08 Å", "energy_meV_per_magnetic_atom": 2.9}]}, "structure": {"cell": {"a": 6.3, "b": 9.165, "c": 11.06, "alpha": 73.57, "beta": 74.67, "gamma": 88.82}, "sites": [["W", "2i", 0.073, 0.2573, 0.2964], ["Te", "2i", 0.3738, 0.3273, 0.8327], ["Cl", "2i", 0.0001, 0.3037, 0.0882], ["Cl", "2i", 0.067, 0.4947, 0.6947], ["Cl", "2i", 0.1688, 0.2472, 0.4818], ["Cl", "2i", 0.1888, 0.1084, 0.8329], ["Cl", "2i", 0.2278, 0.0315, 0.2848], ["Cl", "2i", 0.2718, 0.8549, 0.6113], ["Cl", "2i", 0.3774, 0.8072, 0.0622], ["Cl", "2i", 0.3993, 0.6379, 0.3765], ["Cl", "2i", 0.4262, 0.3893, 0.1697]], "relaxed_in": "r²SCAN+U+rVV10 (U = 3 eV on W)", "starting_structure": "a calculated one from the Materials Project"}, "ground_state": {"method": "r²SCAN+U+rVV10", "program": "dft", "energy_above_hull_meV_per_atom": 6}, "notes_on_the_results": {"notes": ["By their coarse meshes of k-points, the list's energies can be several meV off.", "The magnetic order is undecided, since the lowest states are too close to rank with confidence. One of them has opposed spins and no net moment, and the values are for another.", "No state is clearly lower than this one, of those found from 18 collinear starts. The list's distances and energies, per W, are from rougher runs with fewer k-points, on the structure relaxed from parallel spins. With the full k-points, and relaxed only where that promised a gain, the best other state lies 0.1 meV per W lower. That is so slight that parallel spins are shown by convention. The gap depends on the order: in r²SCAN+U+rVV10 and on the same k-points, another state, with opposed spins and no net moment, has a gap that is 0.17 eV wider. The list leaves out further states, from 0.0 up.", "The electrons with a U may settle in several states, and this is the lowest that a search found in this cell.", "The gap in r²SCAN+U+rVV10 may be too narrow, but a U on Mo or W can also open a gap in a crystal that is really a metal."]}}